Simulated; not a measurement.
{"series": "on GaN(10-10), with one NH₂ on each top Ga and one H on each top N: HY replaces a surface NH₂ with Y, releasing NH₃", "what_changes": "the molecule HY", "about": "These values are gathered from the members' own records, and the series may have further members that aren't given here. A pair of members is compared in the methods that have both. The methods disagree on it if two put it in opposite orders, each by more than any stated margin, and it's otherwise too close to tell if one is within that margin. Signs are counted likewise. A percentage is null where the mean size is within the margin. Agreement between methods doesn't show that they're right.", "quantities": [{"quantity": "the barrier from the lowest earlier minimum on the surface to the saddle, in eV", "methods_and_checks": ["Plane-wave PAW DFT on slabs in the DFT code, with no zero-point terms. A learned potential proposed the structures, r²SCAN+rVV10 converged them, and any other method is a single point on those. This sort of step hasn't been checked against measurements. Where 17 of our saddles' energies from the gas were set against experiments, mostly for small molecules on silicon and metals, r²SCAN+rVV10 was off by 0.38 eV on average (70% of their mean size), and too low in 16. On the same structures the error was 0.30 eV (55%) in rev-vdW-DF2, 0.28 eV (51%) in RPBE. RPBE has no dispersion term, so can put a state that dispersion binds, as it does a large adsorbed molecule, far too high. The methods' agreement is therefore also counted without it."], "members": [{"member": "H₂S", "note": "Only a later part of the step has a saddle."}, {"member": "N₂H₄", "note": "Its own record lists a doubt.", "r²SCAN+rVV10": 1.79, "HSE06-D3(BJ)": 1.92, "rev-vdW-DF2": 1.78, "RPBE": 2.06, "ωB97M-V": 1.9}, {"member": "aniline", "r²SCAN+rVV10": 1.44, "HSE06-D3(BJ)": 1.52, "rev-vdW-DF2": 1.51, "RPBE": 2.08, "ωB97M-V": 1.49}], "agreement": {"margin": 0.03, "all methods but RPBE": {"on_each_member's_sign": {"agree": 2, "disagree": 0}, "on_each_pair's_order": {"agree": 1, "disagree": 0}}, "all methods": {"on_each_member's_sign": {"agree": 2, "disagree": 0}, "on_each_pair's_order": {"agree": 0, "disagree": 0, "too_close_to_tell": 1}}, "HSE06-D3(BJ) against r²SCAN+rVV10": {"on_each_member's_sign": {"agree": 2, "disagree": 0}, "on_each_pair's_order": {"agree": 1, "disagree": 0}, "mean_difference": 0.105, "mean_absolute_difference_as_percent_of_the_mean_size": 6.5, "mean_absolute_difference_in_changes_between_members_as_percent_of_their_mean_size": 14.3}, "rev-vdW-DF2 against r²SCAN+rVV10": {"on_each_member's_sign": {"agree": 2, "disagree": 0}, "on_each_pair's_order": {"agree": 1, "disagree": 0}, "mean_difference": 0.03, "mean_absolute_difference_as_percent_of_the_mean_size": 2.5, "mean_absolute_difference_in_changes_between_members_as_percent_of_their_mean_size": 22.9}, "ωB97M-V against r²SCAN+rVV10": {"on_each_member's_sign": {"agree": 2, "disagree": 0}, "on_each_pair's_order": {"agree": 1, "disagree": 0}, "mean_difference": 0.08, "mean_absolute_difference_as_percent_of_the_mean_size": 5.0, "mean_absolute_difference_in_changes_between_members_as_percent_of_their_mean_size": 17.1}, "RPBE against r²SCAN+rVV10": {"on_each_member's_sign": {"agree": 2, "disagree": 0}, "on_each_pair's_order": {"agree": 0, "disagree": 0, "too_close_to_tell": 1}, "mean_difference": 0.455, "mean_absolute_difference_as_percent_of_the_mean_size": 28.2, "mean_absolute_difference_in_changes_between_members_as_percent_of_their_mean_size": 105.7}}}, {"quantity": "the largest rise on the whole way from the reactants to the products, any desorption included, in eV", "methods_and_checks": ["Plane-wave PAW DFT on slabs in the DFT code, with no zero-point terms. A learned potential proposed the structures, r²SCAN+rVV10 converged them, and any other method is a single point on those. This sort of step hasn't been checked against measurements. Where 17 of our saddles' energies from the gas were set against experiments, mostly for small molecules on silicon and metals, r²SCAN+rVV10 was off by 0.38 eV on average (70% of their mean size), and too low in 16. On the same structures the error was 0.30 eV (55%) in rev-vdW-DF2, 0.28 eV (51%) in RPBE. RPBE has no dispersion term, so can put a state that dispersion binds, as it does a large adsorbed molecule, far too high. The methods' agreement is therefore also counted without it."], "members": [{"member": "H₂S", "note": "Only a later part of the step has a saddle."}, {"member": "N₂H₄", "note": "Its own record lists a doubt.", "r²SCAN+rVV10": 1.79, "HSE06-D3(BJ)": 1.92, "rev-vdW-DF2": 1.78, "RPBE": 2.06, "ωB97M-V": 1.9}, {"member": "aniline", "r²SCAN+rVV10": 1.44, "HSE06-D3(BJ)": 1.52, "rev-vdW-DF2": 1.51, "RPBE": 2.2, "ωB97M-V": 1.49}], "agreement": {"margin": 0.03, "all methods but RPBE": {"on_each_member's_sign": {"agree": 2, "disagree": 0}, "on_each_pair's_order": {"agree": 1, "disagree": 0}}, "all methods": {"on_each_member's_sign": {"agree": 2, "disagree": 0}, "on_each_pair's_order": {"agree": 0, "disagree": 1}}, "HSE06-D3(BJ) against r²SCAN+rVV10": {"on_each_member's_sign": {"agree": 2, "disagree": 0}, "on_each_pair's_order": {"agree": 1, "disagree": 0}, "mean_difference": 0.105, "mean_absolute_difference_as_percent_of_the_mean_size": 6.5, "mean_absolute_difference_in_changes_between_members_as_percent_of_their_mean_size": 14.3}, "rev-vdW-DF2 against r²SCAN+rVV10": {"on_each_member's_sign": {"agree": 2, "disagree": 0}, "on_each_pair's_order": {"agree": 1, "disagree": 0}, "mean_difference": 0.03, "mean_absolute_difference_as_percent_of_the_mean_size": 2.5, "mean_absolute_difference_in_changes_between_members_as_percent_of_their_mean_size": 22.9}, "ωB97M-V against r²SCAN+rVV10": {"on_each_member's_sign": {"agree": 2, "disagree": 0}, "on_each_pair's_order": {"agree": 1, "disagree": 0}, "mean_difference": 0.08, "mean_absolute_difference_as_percent_of_the_mean_size": 5.0, "mean_absolute_difference_in_changes_between_members_as_percent_of_their_mean_size": 17.1}, "RPBE against r²SCAN+rVV10": {"on_each_member's_sign": {"agree": 2, "disagree": 0}, "on_each_pair's_order": {"agree": 0, "disagree": 1}, "mean_difference": 0.515, "mean_absolute_difference_as_percent_of_the_mean_size": 31.9, "mean_absolute_difference_in_changes_between_members_as_percent_of_their_mean_size": 140.0}}}, {"quantity": "the saddle's energy from the gas, in eV", "methods_and_checks": ["Plane-wave PAW DFT on slabs in the DFT code, with no zero-point terms. A learned potential proposed the structures, r²SCAN+rVV10 converged them, and any other method is a single point on those. This sort of step hasn't been checked against measurements. Where 17 of our saddles' energies from the gas were set against experiments, mostly for small molecules on silicon and metals, r²SCAN+rVV10 was off by 0.38 eV on average (70% of their mean size), and too low in 16. On the same structures the error was 0.30 eV (55%) in rev-vdW-DF2, 0.28 eV (51%) in RPBE. RPBE has no dispersion term, so can put a state that dispersion binds, as it does a large adsorbed molecule, far too high. The methods' agreement is therefore also counted without it."], "members": [{"member": "H₂S", "note": "Only a later part of the step has a saddle."}, {"member": "N₂H₄", "note": "Its own record lists a doubt.", "r²SCAN+rVV10": 1.19, "HSE06-D3(BJ)": 1.32, "rev-vdW-DF2": 1.26, "RPBE": 2.08, "ωB97M-V": 1.35}, {"member": "aniline", "r²SCAN+rVV10": 0.71, "HSE06-D3(BJ)": 0.74, "rev-vdW-DF2": 0.88, "RPBE": 2.2, "ωB97M-V": 0.76}], "agreement": {"margin": 0.03, "all methods but RPBE": {"on_each_member's_sign": {"agree": 2, "disagree": 0}, "on_each_pair's_order": {"agree": 1, "disagree": 0}}, "all methods": {"on_each_member's_sign": {"agree": 2, "disagree": 0}, "on_each_pair's_order": {"agree": 0, "disagree": 1}}, "HSE06-D3(BJ) against r²SCAN+rVV10": {"on_each_member's_sign": {"agree": 2, "disagree": 0}, "on_each_pair's_order": {"agree": 1, "disagree": 0}, "mean_difference": 0.08, "mean_absolute_difference_as_percent_of_the_mean_size": 8.4, "mean_absolute_difference_in_changes_between_members_as_percent_of_their_mean_size": 20.8}, "rev-vdW-DF2 against r²SCAN+rVV10": {"on_each_member's_sign": {"agree": 2, "disagree": 0}, "on_each_pair's_order": {"agree": 1, "disagree": 0}, "mean_difference": 0.12, "mean_absolute_difference_as_percent_of_the_mean_size": 12.6, "mean_absolute_difference_in_changes_between_members_as_percent_of_their_mean_size": 20.8}, "ωB97M-V against r²SCAN+rVV10": {"on_each_member's_sign": {"agree": 2, "disagree": 0}, "on_each_pair's_order": {"agree": 1, "disagree": 0}, "mean_difference": 0.105, "mean_absolute_difference_as_percent_of_the_mean_size": 11.1, "mean_absolute_difference_in_changes_between_members_as_percent_of_their_mean_size": 22.9}, "RPBE against r²SCAN+rVV10": {"on_each_member's_sign": {"agree": 2, "disagree": 0}, "on_each_pair's_order": {"agree": 0, "disagree": 1}, "mean_difference": 1.19, "mean_absolute_difference_as_percent_of_the_mean_size": 125.3, "mean_absolute_difference_in_changes_between_members_as_percent_of_their_mean_size": 125.0}}}, {"quantity": "the adsorption energy, in eV", "methods_and_checks": ["Plane-wave PAW DFT on slabs in the DFT code, with no zero-point terms. A learned potential proposed the structures, r²SCAN+rVV10 converged them, and any other method is a single point on those. This sort of step hasn't been checked against measurements. Where 17 of our saddles' energies from the gas were set against experiments, mostly for small molecules on silicon and metals, r²SCAN+rVV10 was off by 0.38 eV on average (70% of their mean size), and too low in 16. On the same structures the error was 0.30 eV (55%) in rev-vdW-DF2, 0.28 eV (51%) in RPBE. RPBE has no dispersion term, so can put a state that dispersion binds, as it does a large adsorbed molecule, far too high. The methods' agreement is therefore also counted without it."], "members": [{"member": "H₂S", "note": "Its own record lists a doubt. Its path starts with one bond already parted, for which no saddle was located. Its barrier is out of a deeper well, in which a bond has already changed.", "r²SCAN+rVV10": -0.41, "HSE06-D3(BJ)": -0.45, "rev-vdW-DF2": -0.35, "RPBE": 0.03, "ωB97M-V": -0.34}, {"member": "N₂H₄", "note": "Its own record lists a doubt.", "r²SCAN+rVV10": -0.59, "HSE06-D3(BJ)": -0.61, "rev-vdW-DF2": -0.53, "RPBE": 0.02, "ωB97M-V": -0.55}, {"member": "aniline", "r²SCAN+rVV10": -0.73, "HSE06-D3(BJ)": -0.79, "rev-vdW-DF2": -0.62, "RPBE": 0.12, "ωB97M-V": -0.73}], "agreement": {"margin": 0.03, "all methods but RPBE": {"on_each_member's_sign": {"agree": 3, "disagree": 0}, "on_each_pair's_order": {"agree": 3, "disagree": 0}}, "all methods": {"on_each_member's_sign": {"agree": 0, "disagree": 1, "too_close_to_tell": 2}, "on_each_pair's_order": {"agree": 0, "disagree": 2, "too_close_to_tell": 1}}, "HSE06-D3(BJ) against r²SCAN+rVV10": {"on_each_member's_sign": {"agree": 3, "disagree": 0}, "on_each_pair's_order": {"agree": 3, "disagree": 0}, "mean_difference": -0.04, "mean_absolute_difference_as_percent_of_the_mean_size": 6.9, "mean_absolute_difference_in_changes_between_members_as_percent_of_their_mean_size": 12.5}, "rev-vdW-DF2 against r²SCAN+rVV10": {"on_each_member's_sign": {"agree": 3, "disagree": 0}, "on_each_pair's_order": {"agree": 3, "disagree": 0}, "mean_difference": 0.0767, "mean_absolute_difference_as_percent_of_the_mean_size": 13.3, "mean_absolute_difference_in_changes_between_members_as_percent_of_their_mean_size": 15.6}, "ωB97M-V against r²SCAN+rVV10": {"on_each_member's_sign": {"agree": 3, "disagree": 0}, "on_each_pair's_order": {"agree": 3, "disagree": 0}, "mean_difference": 0.0367, "mean_absolute_difference_as_percent_of_the_mean_size": 6.4, "mean_absolute_difference_in_changes_between_members_as_percent_of_their_mean_size": 21.9}, "RPBE against r²SCAN+rVV10": {"on_each_member's_sign": {"agree": 0, "disagree": 1, "too_close_to_tell": 2}, "on_each_pair's_order": {"agree": 0, "disagree": 2, "too_close_to_tell": 1}, "mean_difference": 0.633, "mean_absolute_difference_as_percent_of_the_mean_size": 109.8, "mean_absolute_difference_in_changes_between_members_as_percent_of_their_mean_size": 128.1}}}, {"quantity": "the reaction energy, in eV", "methods_and_checks": ["Plane-wave PAW DFT on slabs in the DFT code, with no zero-point terms. A learned potential proposed the structures, r²SCAN+rVV10 converged them, and any other method is a single point on those. This sort of step hasn't been checked against measurements. Where 17 of our saddles' energies from the gas were set against experiments, mostly for small molecules on silicon and metals, r²SCAN+rVV10 was off by 0.38 eV on average (70% of their mean size), and too low in 16. On the same structures the error was 0.30 eV (55%) in rev-vdW-DF2, 0.28 eV (51%) in RPBE. RPBE has no dispersion term, so can put a state that dispersion binds, as it does a large adsorbed molecule, far too high. The methods' agreement is therefore also counted without it."], "members": [{"member": "H₂S", "note": "Its own record lists a doubt. Its barrier is out of a deeper well, in which a bond has already changed.", "r²SCAN+rVV10": -0.68, "HSE06-D3(BJ)": -0.79, "rev-vdW-DF2": -0.65, "RPBE": -0.58, "ωB97M-V": -0.62}, {"member": "N₂H₄", "note": "Its own record lists a doubt.", "r²SCAN+rVV10": -0.21, "HSE06-D3(BJ)": -0.21, "rev-vdW-DF2": -0.22, "RPBE": -0.01, "ωB97M-V": -0.17}, {"member": "aniline", "r²SCAN+rVV10": -0.32, "HSE06-D3(BJ)": -0.38, "rev-vdW-DF2": -0.24, "RPBE": 0.29, "ωB97M-V": -0.36}], "agreement": {"margin": 0.03, "all methods but RPBE": {"on_each_member's_sign": {"agree": 3, "disagree": 0}, "on_each_pair's_order": {"agree": 2, "disagree": 0, "too_close_to_tell": 1}}, "all methods": {"on_each_member's_sign": {"agree": 1, "disagree": 1, "too_close_to_tell": 1}, "on_each_pair's_order": {"agree": 2, "disagree": 1}}, "HSE06-D3(BJ) against r²SCAN+rVV10": {"on_each_member's_sign": {"agree": 3, "disagree": 0}, "on_each_pair's_order": {"agree": 3, "disagree": 0}, "mean_difference": -0.0567, "mean_absolute_difference_as_percent_of_the_mean_size": 14.0, "mean_absolute_difference_in_changes_between_members_as_percent_of_their_mean_size": 23.4}, "rev-vdW-DF2 against r²SCAN+rVV10": {"on_each_member's_sign": {"agree": 3, "disagree": 0}, "on_each_pair's_order": {"agree": 2, "disagree": 0, "too_close_to_tell": 1}, "mean_difference": 0.0333, "mean_absolute_difference_as_percent_of_the_mean_size": 9.9, "mean_absolute_difference_in_changes_between_members_as_percent_of_their_mean_size": 19.1}, "ωB97M-V against r²SCAN+rVV10": {"on_each_member's_sign": {"agree": 3, "disagree": 0}, "on_each_pair's_order": {"agree": 3, "disagree": 0}, "mean_difference": 0.02, "mean_absolute_difference_as_percent_of_the_mean_size": 11.6, "mean_absolute_difference_in_changes_between_members_as_percent_of_their_mean_size": 21.3}, "RPBE against r²SCAN+rVV10": {"on_each_member's_sign": {"agree": 1, "disagree": 1, "too_close_to_tell": 1}, "on_each_pair's_order": {"agree": 2, "disagree": 1}, "mean_difference": 0.303, "mean_absolute_difference_as_percent_of_the_mean_size": 75.2, "mean_absolute_difference_in_changes_between_members_as_percent_of_their_mean_size": 108.5}}}]}